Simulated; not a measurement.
{"formula": "Hf2GaBi3", "space_group": "P-4m2", "property": "orbital make-up of the electronic states", "method": {"name": "r²SCAN, with Löwdin's projections of the states", "program": "our DFT code", "known_error": "In our tests on 61 crystals, our DFT code and VASP agreed within 0.05 eV on a centre and 1 point on a share nine times in ten, but another choice of orbitals often changes a share by 10 to 60% of itself, and typically moves a centre by 0.1 eV, or by 0.3 for an early metal's d and 0.7 for a metal's p."}, "notes": ["Our DFT code projects the states on free atoms' orbitals, made orthogonal by Löwdin's method, and our own script averages over energy, so counts and shares are approximate.", "A shell's centre is the mean energy of the middle 80% of its filled states, over all its element's atoms, and its marks are the means around their 10% and 90% points. Its count includes its share of the bonds, so a formally empty shell has one too.", "Energies are from the Fermi level, and states are counted down to −17 eV. A shell may have gaps between its marks, so its centre is a mean and needn't be a level. Weight in a distant band can pull a mark far out, and the centre too.", "Densities of states are of both spins, and are converged to about 5%, except beside narrow peaks and in dips. Those at the Fermi level are averaged over about 0.1 eV, so beside a steep edge they take in its tail.", "The rest of the states lies in shells that aren't named, such as most elements' outer s, or in no orbital, as between the atoms. Most metals' empty p shells aren't projected on, so their neighbours' counts and shares take in part of that weight.", "These states are calculated without spin–orbit coupling, which would split Bi 6p and Hf 5d."], "values": {"filled_shells": {"Hf 5d": {"electrons_per_atom": 3.1, "centre_eV": -1.98, "lower_mark_eV": -7.3, "upper_mark_eV": -0.4}, "Ga 4s": {"electrons_per_atom": 1.2, "centre_eV": -6.02, "lower_mark_eV": -9.9, "upper_mark_eV": -1.9}, "Ga 4p": {"electrons_per_atom": 2.2, "centre_eV": null, "lower_mark_eV": null, "upper_mark_eV": -0.6}, "Bi 6s": {"electrons_per_atom": 1.6, "centre_eV": -11.06, "lower_mark_eV": -12.4, "upper_mark_eV": -7.2}, "Bi 6p": {"electrons_per_atom": 3.3, "centre_eV": -2.83, "lower_mark_eV": -5.9, "upper_mark_eV": -0.9}}, "states_at_the_fermi_level_per_eV_per_atom": 0.41, "mean_states_per_eV_per_atom_in_ranges_from_the_fermi_level": {"−1.5 to 0 eV": 0.7, "−0.3 to 0 eV": 0.5, "0 to 0.3 eV": 0.36, "0 to 1.5 eV": 0.32}, "shares_at_the_fermi_level_percent": {"Hf 5d": 48, "Bi 6p": 29, "Ga 4p": 12, "Ga 4s": 3, "Bi 6s": 3, "the rest": 5}, "states_at_the_fermi_level_per_eV_per_atom_of_its_element": {"Hf 5d": 0.59, "Ga 4s": 0.073, "Ga 4p": 0.29, "Bi 6s": 0.021, "Bi 6p": 0.24}}, "structure": {"cell": {"a": 4.044, "c": 8.834}, "sites": [["Hf", "2g", 0, 0.5, 0.2583], ["Ga", "1a", 0, 0, 0], ["Bi", "1b", 0.5, 0.5, 0], ["Bi", "2g", 0, 0.5, 0.6193]], "relaxed_in": "r²SCAN", "starting_structure": "a calculated one from the Alexandria database"}, "ground_state": {"method": "r²SCAN", "program": "our DFT code", "energy_above_hull_meV_per_atom": 85, "magnetic_order": "none"}, "notes_on_the_results": {"notes": ["Part of Ga 4p lies far down, among the s bands, which pull its lower mark down to −11.2 eV, and can pull its centre too, which comes out at −3.37 eV, so neither is given as a value.", "Within 1.5 eV of the Fermi level the density of states, per eV and atom and averaged over about 0.1 eV, is highest (1.09) at −1.45 eV. It stays above half of that from −2.38 to −0.23 eV, which reaches beyond those 1.5 eV. Within 1.5 eV of the Fermi level it is lowest (0.12) at +1.05 eV.", "The remaining notes are on the crystal's structure and ground state.", "Spin–orbit coupling takes the ground state's density of states at the Fermi level from 0.41 to 0.32 per eV per atom."]}, "run_times": {"this_property": ["Our DFT code, r²SCAN single point with density of states (6 atoms, 324 k-points, 2,048-point k-mesh for the density of states): 63 s on 4 vCPUs (AMD EPYC)."]}}